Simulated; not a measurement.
{"formula": "Cs3OsN3", "space_group": "P6_3/m", "property": "band gap", "method": {"name": "HSE06, without phonons or spin–orbit coupling, but for the values that name the coupling", "program": "dft", "known_error": "In our tests on 13 compounds of Ru, Rh or Os without moments, to which it gave under 2.3 eV, HSE06's gap was always wider than the measured one, by 0.35 eV on average."}, "notes": ["If this gap lies between the filled and the empty d levels of Os, excitations within that shell can absorb light far below it.", "The change that spin–orbit coupling makes to the gap is from HSE06 made self-consistent with it."], "values": {"band_gap_eV": 3.21, "gap_type": "direct", "valence_top_at": "Γ", "conduction_bottom_at": "Γ", "least_direct_gap_eV": 3.21, "band_gap_with_spin_orbit_eV": 3.19, "least_direct_gap_with_spin_orbit_eV": 3.19}, "structure": {"cell": {"a": 8.728, "c": 6.183}, "sites": [["Cs", "6h", 0.37, 0.1089, 0.25], ["Os", "2c", "1/3", "2/3", 0.25], ["N", "6h", 0.1461, 0.6924, 0.25]], "relaxed_in": "r²SCAN+rVV10", "starting_structure": "a calculated one, made by putting other elements into a structure from the Materials Project or the Crystallography Open Database and relaxing it with the learned potential PET-OMat"}, "ground_state": {"method": "r²SCAN+rVV10", "program": "dft", "energy_above_hull_meV_per_atom": 0, "band_gap_eV": 2.35, "band_gap_with_spin_orbit_eV": 2.33, "magnetic_order": "none"}, "run_times": {"this_property": ["HSE06 single point with band energies (14 atoms, 36 k-points, bands at 2 k-points): 34 s on 16 vCPUs (Intel Xeon).", "HSE06 single point (14 atoms, 12 k-points): 13 s on 16 vCPUs (Intel Xeon).", "HSE06+SOC single point (14 atoms, 12 k-points): 1.9 min on 16 vCPUs (Intel Xeon).", "Together these used 43 vCPU-minutes."]}}